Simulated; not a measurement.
{"material": "amorphous SiO₂/largely crystalline HfO₂ with an oxide layer of 75% Sn and 25% Ti", "family": "dipole layers between amorphous silica and largely crystalline hafnia", "design": {"dopant": "Ti", "codopant": "Sn", "share": 75}, "added_cations_1e14_per_cm2": {"Sn": 5.44, "Ti": 1.81}, "method": "Learned potentials made this structure. NEP89 quenched the two films, and PET-MAD relaxed them, and then, with every mass set to 25 u, melted the middle of the stack at 5000 K, held it at 3200 K for 4.5 ps, cooled it to 1400 K in 9 ps and then to 100 K, and relaxed it. r²SCAN at 500 eV (PAW, Γ point, dipole correction) then relaxed it for up to 12 steps, towards 0.12 eV/Å. Atoms tagged 0 stayed where the potentials put them, and those tagged 2 moved as one body. The undoped stacks' and crystalline oxides' values were calculated beforehand in the DFT code, with the same PAW files. A threshold shift is the vacuum step of a blank, which is the same stack with a layer of HfO₂, less this stack's.", "check_against_measurements": "This method missed its check: for six elements, differences between mean shifts were 0.32 V off, where 0.25 was allowed and predicting no change gives 0.44. That supports a large change's direction, and not its size. The other quantities are unchecked. No measured shift was compared for Sn. Measured with Ti alone, in other stacks: about +0.25 V for 1 nm of its oxide (Maeng et al., Applied Physics Letters 96, 082905, 2010).", "limits": "There is no silicon channel, gate metal or fixed charge, and the layer was put at the interface by hand. The potentials have no explicit long-range electrostatics. PET-MAD's energies favour large dipoles more than r²SCAN's do, so it probably exaggerates differences between layers. The slab's free faces can set its gap. The melt's height is fixed by an assumed volume for each oxide, which the added thickness mostly repeats.", "note": "This is one small glass. Its step scatters from glass to glass by 0.6 to 1.2 V, depending on the layer, so only the mean of many is a prediction. A state's shares are as the DFT code divides it among the atoms, and another division would give other shares.", "zero_of_the_shifts": "The blank only adds HfO₂ to HfO₂, which should shift nothing, yet its vacuum step lies 0.26 ± 0.05 V from that of the stack with no layer, for an unknown cause. So the zero of these shifts is unsure by about that much, and those from the blank were mostly more negative than the measured ones. This layer's mean shift is negative from the blank and positive from the stack with no layer, so the calculation doesn't show which way it moves a threshold.", "threshold_shift_of_all_cells_V": {"mean": -0.177, "standard_error": 0.064, "cells": 120, "mean_from_the_stack_with_no_layer": 0.059}, "r2SCAN": {"vacuum_step_hafnia_less_silica_eV": -2.018, "slab_gap_eV": 3.077, "highest_filled_state_shares": {"O": 0.96, "Si": 0.0, "Hf": 0.01, "Sn": 0.02, "Ti": 0.0}, "lowest_empty_state_shares": {"O": 0.49, "Si": 0.02, "Hf": 0.05, "Sn": 0.27, "Ti": 0.17}, "threshold_shift_V": 0.426, "largest_force_left_eV_per_angstrom": 0.092, "dopants": {"Sn": {"effective_coordination_number": 4.89, "oxygen_bond_angstrom": 2.024, "share_of_its_oxygens_on_Si": 0.35, "share_of_its_oxygens_on_Hf": 0.48}, "Ti": {"effective_coordination_number": 4.8, "oxygen_bond_angstrom": 1.907, "share_of_its_oxygens_on_Si": 0.18, "share_of_its_oxygens_on_Hf": 0.73}}, "Si_O_Si_bridges": 42, "oxygens_on_one_Si": 12, "O_O_bonds": 0}, "structure_from_the_learned_potentials": {"cell_angstrom": [10.5, 10.5, 29.0], "elements": "O O O Si O O Si O O Si Si Si O O Si Si O Si O Si O Si Si Si O O Si O Si O O O Si Si O O Si O O Si O O Si O O O O O O O O O O Si O Si Si O O Si O O O O O O O O Si O O O O O O O Hf Hf Hf Hf Hf Hf O Hf O Hf O O O O Hf O Hf O O O Hf O O Hf O O O O O O Hf Hf O O O O Hf Hf O O O O O O O O O O Hf O O O O O Hf Hf Hf Hf O Hf O Hf O O O O O Hf O Sn Sn Ti O Sn O O O O Sn O O O O O O O O O Sn Ti Sn O", "tags": "100100001000001110111101111100100010100001000010111100110001100001110101211222212111111212221122221122111111212121212111212221212211222212121221111111111111111111111111", "positions_angstrom": [[1.015, 0.081, 12.86], [1.394, 6.51, 7.429], [8.62, 4.161, 5.172], [0.417, 6.672, 11.128], [8.257, 10.079, 8.711], [5.277, 7.773, 5.643], [3.845, 8.242, 6.211], [9.301, 0.424, 6.61], [4.816, 8.514, 10.082], [4.896, 7.31, 8.922], [1.675, 0.043, 8.797], [8.517, 4.153, 8.3], [9.757, 8.275, 7.343], [2.667, 0.768, 7.76], [8.382, 10.026, 10.366], [7.228, 2.346, 10.91], [5.994, 2.626, 11.93], [6.628, 7.547, 6.497], [4.529, 6.186, 10.062], [0.83, 9.776, 11.478], [4.168, 2.187, 10.06], [6.932, 8.529, 12.65], [4.367, 3.67, 6.214], [4.535, 7.397, 11.26], [9.937, 10.094, 10.734], [1.284, 3.156, 12.824], [8.398, 4.898, 11.241], [2.431, 2.696, 15.317], [2.022, 5.938, 6.046], [6.277, 7.185, 8.064], [7.766, 8.797, 11.254], [3.202, 4.806, 6.08], [3.911, 0.792, 6.75], [8.727, 9.536, 7.261], [6.586, 2.644, 9.427], [3.847, 7.892, 7.815], [8.635, 9.296, 16.63], [3.892, 2.138, 5.792], [4.679, 3.568, 7.804], [0.535, 7.675, 8.149], [0.061, 2.708, 6.34], [8.507, 3.253, 11.333], [7.195, 4.681, 5.842], [7.486, 8.92, 6.429], [1.434, 8.998, 8.393], [0.747, 5.16, 5.33], [2.307, 5.28, 14.004], [3.81, 9.864, 5.969], [0.147, 6.981, 9.558], [7.636, 0.815, 10.936], [5.781, 7.442, 12.252], [3.899, 1.424, 12.731], [7.202, 4.192, 7.38], [10.064, 4.243, 5.991], [9.604, 5.888, 11.703], [2.169, 4.486, 12.522], [5.148, 2.332, 8.732], [7.341, 6.294, 5.781], [0.371, 0.977, 8.596], [4.411, 2.571, 11.642], [1.956, 10.375, 10.406], [2.702, 7.331, 5.457], [9.688, 4.899, 7.442], [8.979, 2.593, 8.416], [5.714, 4.137, 5.364], [1.573, 5.542, 11.437], [3.638, 3.959, 12.012], [8.262, 5.043, 9.618], [9.943, 1.676, 7.464], [3.307, 7.441, 12.289], [5.21, 1.019, 7.745], [0.77, 8.143, 11.753], [10.041, 0.78, 23.828], [5.12, 6.337, 14.898], [8.559, 5.277, 15.058], [1.291, 3.173, 21.812], [3.044, 4.59, 22.294], [1.291, 1.927, 23.4], [8.297, 7.172, 23.404], [9.009, 5.919, 16.791], [6.543, 4.591, 22.293], [8.225, 8.368, 19.776], [9.609, 7.986, 16.575], [6.446, 0.371, 18.308], [2.885, 6.643, 16.573], [8.295, 3.116, 19.609], [6.478, 9.677, 20.084], [8.303, 8.421, 21.821], [7.637, 7.656, 13.819], [1.293, 5.7, 22.013], [10.044, 9.836, 22.306], [1.295, 8.422, 21.82], [1.176, 2.992, 19.489], [10.065, 4.184, 20.186], [10.047, 8.468, 23.783], [3.043, 8.47, 23.776], [8.292, 1.925, 23.398], [3.041, 3.223, 23.769], [6.984, 6.482, 16.799], [6.632, 5.702, 18.694], [10.042, 3.221, 23.774], [4.792, 0.452, 22.01], [10.176, 3.014, 16.271], [1.062, 6.772, 18.55], [8.26, 9.694, 18.219], [3.042, 9.714, 20.028], [4.788, 8.226, 19.728], [2.859, 5.812, 18.494], [4.794, 5.704, 22.005], [2.872, 1.861, 19.789], [6.54, 3.221, 23.764], [1.778, 4.137, 17.889], [3.041, 9.838, 22.303], [5.524, 7.812, 16.413], [3.048, 6.027, 23.822], [6.518, 4.332, 20.206], [8.295, 0.448, 22.014], [4.83, 6.689, 18.231], [1.766, 9.16, 17.783], [3.213, 4.4, 20.032], [3.042, 0.782, 23.825], [8.142, 4.378, 17.999], [1.29, 0.45, 22.015], [4.79, 3.178, 21.81], [6.542, 9.839, 22.302], [6.586, 1.816, 19.777], [6.544, 6.028, 23.821], [7.122, 5.238, 12.143], [8.298, 3.173, 21.812], [8.295, 5.701, 22.01], [2.908, 0.392, 18.285], [4.757, 2.9, 19.651], [4.791, 1.928, 23.394], [4.796, 7.174, 23.4], [10.043, 6.026, 23.826], [10.044, 4.588, 22.298], [6.471, 7.165, 20.099], [1.294, 7.173, 23.405], [6.269, 3.866, 14.706], [6.545, 8.47, 23.774], [4.935, 9.307, 17.949], [4.794, 8.426, 21.818], [6.54, 0.781, 23.823], [1.383, 8.369, 19.675], [6.29, 9.956, 13.144], [6.924, 5.714, 14.038], [2.08, 1.502, 13.711], [9.904, 1.56, 17.205], [7.086, 9.107, 16.172], [3.318, 7.098, 14.254], [4.668, 1.394, 18.181], [9.848, 1.916, 19.142], [3.069, 7.167, 20.022], [1.661, 8.096, 14.881], [1.352, 4.178, 15.806], [4.485, 8.719, 14.974], [10.083, 9.184, 20.166], [8.562, 6.721, 18.809], [3.05, 0.314, 15.004], [1.268, 1.419, 17.829], [0.439, 5.866, 16.141], [5.872, 1.091, 15.872], [5.388, 3.95, 17.915], [9.499, 0.09, 16.152], [6.397, 2.967, 16.373], [1.239, 7.678, 16.51], [4.908, 0.141, 14.364], [7.783, 1.874, 17.523]]}, "structure_after_r2SCAN": {"cell_angstrom": [10.5, 10.5, 29.0], "elements": "O O O Si O O Si O O Si Si Si O O Si Si O Si O Si O Si Si Si O O Si O Si O O O Si Si O O Si O O Si O O Si O O O O O O O O O O Si O Si Si O O Si O O O O O O O O Si O O O O O O O Hf Hf Hf Hf Hf Hf O Hf O Hf O O O O Hf O Hf O O O Hf O O Hf O O O O O O Hf Hf O O O O Hf Hf O O O O O O O O O O Hf O O O O O Hf Hf Hf Hf O Hf O Hf O O O O O Hf O Sn Sn Ti O Sn O O O O Sn O O O O O O O O O Sn Ti Sn O", "tags": "100100001000001110111101111100100010100001000010111100110001100001110101211222212111111212221122221122111111212121212111212221212211222212121221111111111111111111111111", "positions_angstrom": [[1.091, 0.075, 12.893], [1.394, 6.51, 7.429], [8.62, 4.161, 5.172], [0.365, 6.691, 11.089], [8.257, 10.079, 8.711], [5.277, 7.773, 5.643], [3.845, 8.242, 6.211], [9.301, 0.424, 6.61], [4.809, 8.559, 10.02], [4.896, 7.31, 8.922], [1.675, 0.043, 8.797], [8.517, 4.153, 8.3], [9.757, 8.275, 7.343], [2.667, 0.768, 7.76], [8.404, 10.069, 10.354], [7.196, 2.382, 10.929], [5.927, 2.558, 11.936], [6.628, 7.547, 6.497], [4.534, 6.2, 10.054], [0.844, 9.785, 11.491], [4.149, 2.097, 10.029], [6.834, 8.695, 12.568], [4.367, 3.67, 6.214], [4.493, 7.453, 11.179], [9.942, 10.144, 10.787], [1.213, 3.167, 12.754], [8.358, 4.97, 11.194], [2.635, 2.931, 15.055], [2.022, 5.938, 6.046], [6.277, 7.185, 8.064], [7.764, 8.842, 11.232], [3.202, 4.806, 6.08], [3.911, 0.792, 6.75], [8.727, 9.536, 7.261], [6.558, 2.701, 9.454], [3.847, 7.892, 7.815], [8.788, 9.532, 16.184], [3.892, 2.138, 5.792], [4.679, 3.568, 7.804], [0.535, 7.675, 8.149], [0.061, 2.708, 6.34], [8.417, 3.339, 11.405], [7.195, 4.681, 5.842], [7.486, 8.92, 6.429], [1.434, 8.998, 8.393], [0.747, 5.16, 5.33], [2.268, 5.354, 13.731], [3.81, 9.864, 5.969], [0.072, 7.012, 9.539], [7.688, 0.881, 10.907], [5.699, 7.582, 12.204], [3.808, 1.395, 12.72], [7.202, 4.192, 7.38], [10.064, 4.243, 5.991], [9.557, 5.94, 11.716], [2.102, 4.464, 12.328], [5.148, 2.332, 8.732], [7.341, 6.294, 5.781], [0.371, 0.977, 8.596], [4.359, 2.518, 11.587], [1.956, 10.38, 10.411], [2.702, 7.331, 5.457], [9.688, 4.899, 7.442], [8.979, 2.593, 8.416], [5.714, 4.137, 5.364], [1.493, 5.5, 11.245], [3.562, 3.897, 11.868], [8.301, 5.068, 9.587], [9.943, 1.676, 7.464], [3.203, 7.46, 12.098], [5.21, 1.019, 7.745], [0.73, 8.15, 11.738], [10.156, 0.927, 23.276], [5.039, 6.448, 14.634], [8.509, 5.313, 14.604], [1.406, 3.32, 21.26], [3.159, 4.737, 21.741], [1.406, 2.074, 22.848], [8.412, 7.319, 22.851], [9.029, 6.032, 16.299], [6.658, 4.738, 21.741], [8.332, 8.514, 19.234], [9.626, 8.143, 16.084], [6.562, 0.496, 17.686], [2.817, 6.722, 16.087], [8.377, 3.261, 19.099], [6.591, 9.823, 19.494], [8.418, 8.568, 21.269], [7.367, 7.858, 13.878], [1.408, 5.848, 21.461], [10.159, 9.983, 21.754], [1.41, 8.569, 21.268], [1.243, 3.107, 18.97], [10.144, 4.353, 19.637], [10.162, 8.615, 23.23], [3.158, 8.617, 23.224], [8.408, 2.072, 22.846], [3.156, 3.37, 23.216], [7.053, 6.662, 16.307], [6.637, 5.878, 18.192], [10.157, 3.368, 23.221], [4.907, 0.599, 21.457], [10.254, 3.166, 15.713], [1.142, 6.961, 18.068], [8.548, 9.938, 17.777], [3.176, 9.872, 19.436], [4.854, 8.438, 19.163], [2.947, 5.974, 18.022], [4.91, 5.852, 21.453], [2.942, 2.029, 19.137], [6.655, 3.368, 23.212], [1.795, 4.329, 17.434], [3.156, 9.985, 21.75], [5.701, 8.053, 15.868], [3.163, 6.174, 23.269], [6.663, 4.504, 19.678], [8.41, 0.595, 21.462], [4.877, 6.889, 17.67], [1.774, 9.332, 17.249], [3.336, 4.562, 19.52], [3.157, 0.929, 23.272], [8.084, 4.473, 17.394], [1.405, 0.597, 21.463], [4.905, 3.325, 21.258], [6.657, 9.986, 21.75], [6.72, 1.985, 19.202], [6.659, 6.175, 23.268], [6.992, 5.428, 11.878], [8.413, 3.32, 21.26], [8.41, 5.848, 21.457], [2.982, 0.566, 17.455], [4.825, 2.994, 19.122], [4.906, 2.075, 22.842], [4.911, 7.321, 22.848], [10.158, 6.173, 23.274], [10.159, 4.735, 21.746], [6.536, 7.347, 19.554], [1.409, 7.32, 22.852], [6.133, 3.992, 14.342], [6.66, 8.617, 23.221], [5.029, 9.461, 17.345], [4.909, 8.574, 21.265], [6.655, 0.928, 23.27], [1.514, 8.576, 19.163], [6.259, 10.163, 12.941], [6.789, 5.819, 13.778], [2.022, 1.56, 13.758], [9.969, 1.719, 16.69], [7.185, 9.503, 15.88], [3.254, 7.186, 14.047], [4.791, 1.484, 17.722], [9.932, 2.062, 18.642], [3.17, 7.33, 19.513], [1.652, 8.306, 14.512], [1.402, 4.355, 15.406], [4.461, 8.892, 14.533], [10.194, 9.314, 19.66], [8.615, 6.822, 18.296], [3.152, 0.532, 15.275], [1.29, 1.589, 17.248], [0.414, 6.023, 15.666], [6.004, 1.329, 15.522], [5.392, 4.124, 17.444], [9.674, 0.25, 15.591], [6.589, 3.218, 16.006], [1.161, 7.849, 16.109], [4.908, 0.346, 14.2], [7.949, 2.005, 16.981]]}, "run_times": ["melt and quench of 2 cells with the learned potential PET-MAD, 64 runs (168 atoms): 2,033 to 5,583 s each on 4 vCPUs (AMD EPYC, Intel Xeon).", "r²SCAN relaxation, 127 runs (168 atoms): 109 to 1,089 s each on 16 vCPUs (AMD EPYC, Intel Xeon).", "HSE06 single point, 3 runs (168 atoms): 490 to 1,494 s each on 16 vCPUs (AMD EPYC, Intel Xeon)."]}